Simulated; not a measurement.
{"formula": "Fe4O4(AsO4)3", "space_group": "P-43m", "property": "effective masses", "method": {"name": "r²SCAN+U without spin–orbit coupling or phonons, as the bare bands' conductivity masses, averaged over each edge's carriers at 300 K", "program": "The DFT code and BoltzTraP2 26.3.1"}, "notes": ["The distance to the next band is the least at one k-point, among the states within 0.1 eV of the edge.", "The moments are held in their order, which a real crystal may have lost at 300 K. Another order, even of nearly the same energy, can halve or double a heavy mass.", "Values are capped at 50 mₑ. A heavier mass is only rough, and the interpolation's noise can make it far too light.", "These masses can depend strongly on the U, and with the same U two codes differed by a quarter in one of our tests. Real carriers in such a crystal may hop as small polarons, which are left out.", "The remaining notes are on the crystal's structure and ground state.", "In our tests on oxides, the gap in r²SCAN with a U missed measured ones by 0.5 eV on average, and was about as often too wide as too narrow.", "r²SCAN+U can choose the wrong magnetic order, or give one to a crystal that really has none."], "caution": "Some of these results are doubtful; see the notes after them.", "structure": {"cell": {"a": 7.781}, "sites": [["Fe", "4e", 0.3634, 0.3634, 0.3634], ["As", "3c", 0, 0.5, 0.5], ["O", "4e", 0.6137, 0.6137, 0.6137], ["O", "12i", 0.3736, 0.3736, 0.1232]], "relaxed_in": "r²SCAN+U (U = 2.5 eV on Fe)", "starting_structure": "a calculated one from the Alexandria database"}, "values": {"electron_mass_mₑ": "over 50", "electron_density_of_states_mass_mₑ": 19, "effective_density_of_conduction_states_at_300_K_per_cm3": 2.1e+21, "distance_to_the_next_conduction_band_of_its_spin_eV": 0.0, "hole_mass_mₑ": "over 50", "hole_density_of_states_mass_mₑ": 26, "effective_density_of_valence_states_at_300_K_per_cm3": 3.3e+21, "distance_to_the_next_valence_band_of_its_spin_eV": 0.0}, "ground_state": {"method": "r²SCAN+U", "program": "dft", "energy_above_hull_meV_per_atom": 208, "magnetic_order": "antiferromagnetic"}, "notes_on_the_results": {"notes": ["Electrons: 52 mₑ in all directions. Their density-of-states mass, with all bands and valleys, is 18.9 mₑ. At the edge's own wavevector, the next band of its spin lies 0.04 eV higher. Among the states within 0.1 eV of the edge, that vertical distance falls to zero.", "Holes: 150 mₑ in all directions. Their density-of-states mass, with all bands and valleys, is 25.7 mₑ. Two bands of one spin meet at the edge, to within 5 meV.", "The gap of these bands, 0.78 eV, is well under HSE06's, 1.58, but HSE06 can overstate the gaps of such compounds, so either may be the nearer.", "The magnetic cell is twice as large as the crystal's primitive cell. That folds the bands, so the next band can be the same one, brought from another wavevector."], "on_the_method": {"known_error": "We have no test on magnets or on bands as narrow as its electrons' and holes', whose masses depend strongly on the functional and the U, and whose real carriers often hop as small polarons."}}, "run_times": {"this_property": ["r²SCAN+U single point with band energies, 6 runs (46 atoms, 4×4×4 k-mesh, spin-polarised): from 36 s (bands at 8 k-points) to 6.5 min (bands at 160 k-points) on 16 vCPUs (AMD EPYC), summing to 26 min.", "BoltzTraP2, band interpolation and Boltzmann transport (46 atoms, 18 bands, 13 irreducible k-points): 5 s on 4 vCPUs (AMD EPYC).", "Together these used 7.0 vCPU-hours."]}}